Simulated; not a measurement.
{"molecule": "HfCl4(NCMe)", "what": "The cross section and rate for the ionisation of (acetonitrile)tetrachlorohafnium by electrons, with its polarisability, in the gas", "formula": "C2H3Cl4HfN", "ligands": {"NCMe": "acetonitrile"}, "about": "Each species is calculated as one molecule in vacuum, in its lowest form found. Molecules are chosen to fill series, and some have never been made.", "series": ["The ions of MCl4(NCMe), in the gas", "The ions of Hf(NCMe)X4, in the gas", "The ions of HfCl4L (L neutral), in the gas"], "method": {"structure": "The lowest form found of the neutral, a singlet, from starts that the learned potential OrbMol-v2 proposed. It was relaxed in ωB97X-D3(BJ), in PySCF.", "cross_section": "The binary-encounter-Bethe (BEB) model of Kim and Rudd (Phys. Rev. A 50, 3954), a formula with no fitted constant, on the binding and kinetic energies of Hartree–Fock orbitals from PySCF 2.15.1. Those are in def2-TZVP. The level with the largest share (94%) of the orbital that ωB97X-D3(BJ)'s ion lacks is moved to ωB97M-V's vertical ionisation energy, as is any that lies above that, and the others keep Hartree–Fock's energies, which are often too deep. The rates depend strongly on those levels, so they're rougher than the peak. It's the total over all the ions that a collision gives, but leaves out excitation followed by autoionisation. Orbitals of like energies are listed together. Atoms beyond Ne have that basis uncontracted, and SBKJC core potentials, after Huo and Kim (Chem. Phys. Lett. 319, 576). Ionisation from those cores is left out.", "on_G₀W₀'s_levels": "The same sum, on ωB97X-D3(BJ)'s orbitals in that basis, with their binding energies from PySCF's G₀W₀ (density-fitted, by analytic continuation), and with no level moved. Each estimates a band of the photoelectron spectrum, without spin–orbit coupling, though beyond about 20 eV a real band often breaks up into satellites. Levels that DFT puts deeper than 40 eV only keep DFT's energies, and are marked so. A level's make-up is Löwdin's, in the free atoms' orbitals.", "dipole_and_polarisability": "ωB97M-V without its VV10 term, in PySCF, with all electrons in x2c-TZVPPall and diffuse functions. The polarisability is the electronic part alone, from the dipole in small static fields."}, "checks_against_measurements": ["On 1 measured peak cross section of a transition metal's compound, BEB on Hartree–Fock's levels is off by 0.30 Å² (2.0%), but that is too few to judge. BEB on G₀W₀'s levels is off by 9.7%.", "The rates, and the cross sections away from the peak, aren't checked.", "On 23 measured first photoelectron bands of transition metals' compounds (mostly closed shells), G₀W₀ is off by a mean of 0.25 eV (2.6%) and at most 0.7 eV, which passes the limit of 5% that was set beforehand. Their deeper levels aren't checked.", "On 16 measured polarisabilities (of hydrides, halides, three metallocenes and OsO4), ωB97M-V is off by a mean of 0.31 Å³ (3.6%), which passes the limit of 6% that was set beforehand, as do its trends. It had no case like this one, so this counts as unchecked."], "vertical_ionisation_energy_eV": {"ωB97M-V": 10.77, "PBE0-D3(BJ)": 10.31, "r²SCAN-D4": 10.0, "B2GP-PLYP-D3(BJ)": 10.74, "CCSD(T)": 10.86}, "Hartree–Fock_orbitals_[binding_eV,kinetic_eV,electrons]": [[11.7, 24.2, 4, "moved to the ionisation energy"], [12.2, 24.2, 4], [12.8, 23.4, 4], [13.1, 22.5, 4], [13.6, 25.4, 6], [14.4, 23.7, 2], [15.0, 35.8, 4], [18.5, 27.2, 4], [18.8, 45.2, 2], [20.8, 43.5, 2], [28.7, 16.0, 6], [29.2, 14.8, 2], [29.8, 38.3, 2], [35.6, 61.0, 2], [46.8, 43.1, 6], [83.5, 33.2, 2], [308.7, 435.8, 4], [425.7, 601.9, 2]], "BEB_cross_section_Å²": {"12 eV": 0.319, "15 eV": 2.64, "20 eV": 7.84, "30 eV": 14.9, "50 eV": 20.6, "70 eV": 21.8, "100 eV": 21.1, "200 eV": 16.6, "500 eV": 9.64, "1000 eV": 5.82}, "its_peak": {"eV": 72, "Å²": 21.8}, "BEB_rate_coefficient_for_Maxwellian_electrons_m³_per_s": {"kT = 2 eV": {"value": 3.6e-16, "with_the_methods'_highest_and_lowest_ionisation_energies": [3.5e-16, 4.7e-16]}, "kT = 3 eV": {"value": 3.6e-15, "with_the_methods'_highest_and_lowest_ionisation_energies": [3.5e-15, 4.2e-15]}, "kT = 5 eV": {"value": 2.7e-14, "with_the_methods'_highest_and_lowest_ionisation_energies": [2.6e-14, 2.9e-14]}, "kT = 10 eV": {"value": 1.5e-13, "with_the_methods'_highest_and_lowest_ionisation_energies": [1.5e-13, 1.5e-13]}}, "on_G₀W₀'s_levels": {"G₀W₀_levels_[binding_eV,kinetic_eV,electrons,make-up]": [[11.0, 24.5, 4, "99% Cl 3p"], [11.4, 23.5, 2, "100% Cl 3p"], [11.4, 26.3, 2, "94% Cl 3p"], [11.9, 23.6, 4, "92% Cl 3p"], [12.2, 22.8, 4, "80% Cl 3p"], [12.6, 25.6, 6, "82% Cl 3p"], [13.3, 24.1, 2, "82% Cl 3p"], [14.4, 37.2, 4, "47% N 2p, 33% C 2p"], [16.6, 46.5, 2, "50% N 2p"], [17.5, 28.0, 4, "63% C 2p, 25% H 1s"], [18.9, 42.3, 2, "45% C 2p"], [23.9, 16.0, 6, "91% Cl 3s"], [24.3, 14.9, 2, "84% Cl 3s"], [26.4, 39.8, 2, "47% C 2s, 24% C 2p"], [30.5, 62.0, 2, "43% N 2s, 29% C 2s"], [42.5, 43.1, 6, "98% Hf 5p", "DFT's"], [74.8, 33.7, 2, "98% Hf 5s", "DFT's"], [282.5, 435.3, 4, "99% C 1s", "DFT's"], [394.1, 601.2, 2, "99% N 1s", "DFT's"]], "BEB_cross_section_Å²": {"12 eV": 0.399, "15 eV": 3.77, "20 eV": 9.61, "30 eV": 17.5, "50 eV": 23.5, "70 eV": 24.5, "100 eV": 23.6, "200 eV": 18.3, "500 eV": 10.6, "1000 eV": 6.36}, "its_peak": {"eV": 70, "Å²": 24.5}, "BEB_rate_coefficient_for_Maxwellian_electrons_m³_per_s": {"kT = 2 eV": 4.9e-16, "kT = 3 eV": 4.7e-15, "kT = 5 eV": 3.3e-14, "kT = 10 eV": 1.7e-13}, "agreement": "Its first level, at 10.97 eV, is 2% above ωB97M-V's vertical ionisation energy without its spin–orbit shift. Its peak is 13% above that on Hartree–Fock's levels, and its rate at kT = 3 eV is 30% above theirs."}, "in_ωB97M-V": {"dipole_moment_D": 9.13, "mean_polarisability_Å³": 18.8}, "atoms_in_ωB97X-D3(BJ)_Å": "Hf 0.000 0.000 0.000; Cl -1.279 -1.800 -0.804; Cl -0.599 1.590 -1.607; Cl 2.315 -0.021 -0.402; Cl -0.776 1.125 1.910; C 1.335 -3.413 3.367; C 0.936 -2.410 2.392; N 0.624 -1.624 1.625; H 0.936 -3.144 4.346; H 2.424 -3.456 3.415; H 0.944 -4.385 3.066", "run_times": ["ωB97X-D3(BJ) relaxations of a neutral species, with its vibrations, and its single points in four functionals and with spin–orbit coupling, and its ions at that structure, its Hartree–Fock orbitals and its dipole in small fields, in PySCF (11 atoms): 1,974 s on 8 vCPUs (AMD EPYC).", "ωB97X-D3(BJ) single points of a neutral and its cation, with the neutral's Hartree–Fock orbitals and G0W0 levels, in PySCF (11 atoms): 382 s on 8 vCPUs (AMD EPYC)."]}